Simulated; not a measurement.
{"formula": "Ba3WO6", "space_group": "P-1", "property": "orbital make-up of the electronic states", "method": {"name": "r²SCAN, with Löwdin's projections of the states", "program": "our DFT code", "known_error": "In our tests on 61 crystals, our DFT code and VASP agreed within 0.05 eV on a centre and 1 point on a share nine times in ten, but another choice of orbitals often changes a share by 10 to 60% of itself, and typically moves a centre by 0.1 eV, or by 0.3 for an early metal's d and 0.7 for a metal's p."}, "notes": ["Our DFT code projects the states on free atoms' orbitals, made orthogonal by Löwdin's method, and our own script averages over energy, so counts and shares are approximate.", "A shell's centre is the mean energy of the middle 80% of its filled states, over all its element's atoms, and its marks are the means around their 10% and 90% points. Its count includes its share of the bonds, so a formally empty shell has one too.", "What a shell has below the lowest energy that is counted, as in the 2s bands of N, O and F, is left out, so its count can be short.", "Energies are from the valence-band top, and states are counted down to −12 eV, or −17 for Ba 5p. A shell may have gaps between its marks, so its centre is a mean and needn't be a level. Weight in a distant band can pull a mark far out, and the centre too.", "The shares of the highest filled and the lowest empty state are means over any states that are degenerate with them. Those within 0.3 eV can differ, since a flatter band nearby can outweigh that state.", "The rest of the states lies in shells that aren't named, such as most elements' outer s, or in no orbital, as between the atoms. Most metals' empty p shells aren't projected on, so their neighbours' counts and shares take in part of that weight.", "The empty d shell of Ba is projected on for the shares, and not for the counts.", "The d shell of Ba is wide enough to take in part of the neighbours' states, so its weight in the filled states can be too high.", "These states are calculated without spin–orbit coupling, which would split Ba 5p and W 5d.", "The remaining notes are on the crystal's structure and ground state.", "In a wide-gap oxide of Ti, V, Nb, Ta, Mo or W, the gap in r²SCAN is typically 0 to 15% below the measured edge of absorption, by our tests."], "values": {"filled_shells": {"Ba 5p": {"electrons_per_atom": 5.9, "centre_eV": -10.76, "lower_mark_eV": -11.2, "upper_mark_eV": -9.5}, "W 5d": {"electrons_per_atom": 3.1, "centre_eV": -3.72, "lower_mark_eV": -4.2, "upper_mark_eV": -3.4}, "O 2p": {"electrons_per_atom": 5.2, "centre_eV": -1.74, "lower_mark_eV": -3.9, "upper_mark_eV": -0.3}}, "shares_within_0.3_eV_of_the_valence_band_top_percent": {"O 2p": 93, "Ba 5d": 3, "the rest": 3}, "shares_within_0.3_eV_of_the_conduction_band_bottom_percent": {"W 5d": 54, "Ba 5d": 28, "O 2p": 13, "the rest": 5}, "shares_of_the_highest_filled_state_percent": {"O 2p": 94, "Ba 5d": 2, "the rest": 3}, "shares_of_the_lowest_empty_state_percent": {"W 5d": 53, "Ba 5d": 33, "O 2p": 9, "the rest": 5}}, "structure": {"cell": {"a": 6.063, "b": 6.541, "c": 8.785, "alpha": 86.46, "beta": 90.06, "gamma": 89.73}, "sites": [["Ba", "2i", 0.2462, 0.2945, 0.2423], ["Ba", "2i", 0.2461, 0.7775, 0.4989], ["Ba", "2i", 0.2488, 0.8219, 0.0348], ["W", "2i", 0.2542, 0.2224, 0.7358], ["O", "2i", 0.0043, 0.0321, 0.729], ["O", "2i", 0.0692, 0.4481, 0.686], ["O", "2i", 0.1975, 0.2331, 0.9531], ["O", "2i", 0.3076, 0.1777, 0.5255], ["O", "2i", 0.4428, 0.9771, 0.7911], ["O", "2i", 0.4831, 0.6198, 0.257]], "relaxed_in": "r²SCAN", "starting_structure": "a calculated one from the Alexandria database"}, "ground_state": {"method": "r²SCAN", "program": "our DFT code", "energy_above_hull_meV_per_atom": 37, "magnetic_order": "none"}, "notes_on_the_results": {"notes": ["The highest energy at which Ba 5p holds most of the states is −10.13 eV, and the next band begins 5.85 eV above that.", "The remaining notes are on the crystal's structure and ground state.", "The crystal lies 37 meV per atom above another structure of this formula, one built by analogy with a form of Sr₃WO₆, in space group P1."]}, "run_times": {"this_property": ["Our DFT code, r²SCAN single point with density of states, 2 runs (20 atoms, 48 k-points, 567-point k-mesh for the density of states): 59 to 65 s each on 16 vCPUs (AMD EPYC).", "Of these, the runs added for the analysis of the shells (methods run: r²SCAN) used 16 vCPU-minutes.", "Of these, the runs added for the analysis of the band edges (methods run: r²SCAN) used 17 vCPU-minutes.", "A calculation may also rest on runs that weren't added for it."]}}